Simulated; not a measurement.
{"formula": "Nb2Fe3Zn", "space_group": "R-3m", "property": "relaxed structure and formation energy", "method": {"name": "r²SCAN", "program": "dft", "known_error": "On magnetic metals in our tests, it missed measured formation enthalpies by 0.08 eV per atom and volumes by 2% on average. Its competing phases and elements may have used any of our builds. Put on one zero, their energies agreed within 0.13 meV per atom in nine of ten, but about one magnetic run in fifty ended in another state."}, "notes": ["A learned potential took the relaxation's first steps, and DFT finished it. No distortion of lower symmetry was looked for, except any that an order of spins or orbitals brings, so the crystal may be unstable against one.", "The hull is built from a list of measured and predicted phases of these elements, in the same method. Most of those were relaxed by a learned potential and then loosely by DFT, which in a few left the potential's cell as it was.", "In our tests the cohesive energies of 22 transition metals missed by 0.4 eV per atom on average, and a compound carries its elements' errors in proportion.", "The states at the Fermi level are averaged over about 0.1 eV.", "The formation energy is relative to bcc Nb, ferromagnetic bcc Fe and hcp Zn.", "r²SCAN puts the magnetic metals Cr, Fe and Co too low in energy beside many of their compounds, so one that has been made can seem unstable, most of all where that element is among its competing phases. In our tests, the formation energies of CoSb, Co₂P, Zr₂Co, HfCo₂, FeGe, FeSi and Cr₃Si lay about 0.1 to 0.2 eV per atom above measured ones, but those of Pt's alloys with Cr or Fe (CrPt₃, FePt, FePt₃ and Fe₃Pt) lay about as far below.", "r²SCAN can give a metal moments that are too large, or that the real one lacks, and can choose the wrong order."], "values": {"formation_energy_eV_per_atom": -0.049, "energy_above_hull_meV_per_atom": 31, "cohesive_energy_eV_per_atom": 4.77, "band_gap_eV": 0.0, "states_at_fermi_level_per_eV_per_atom": 0.77, "unenhanced_sommerfeld_coefficient_mJ_per_K2_per_mol_of_atoms": 1.82, "density_g_per_cm3": 8.4, "volume_Å3_per_atom": 13.79, "magnetic_order": "antiferromagnetic", "kind_of_order_is_decided_in_this_method": true, "net_moment_μB_per_formula_unit": 0.0, "dimensions_of_bonding": 3, "is_polar": false, "nearest_neighbours_Å": {"Fe–Fe": 2.43, "Fe–Zn": 2.47, "Nb–Zn": 2.85}, "neighbours": {"Nb": "3 Zn at 2.85 Å, 9 Fe (6 at 2.87 and 3 at 2.90 Å) and 4 Nb (3 at 2.98 and 1 at 3.05 Å)", "Fe": "4 Fe at 2.43 Å, 2 Zn at 2.47 Å and 6 Nb (4 at 2.87 and 2 at 2.90 Å) [icosahedron]", "Zn": "6 Fe at 2.47 Å and 6 Nb at 2.85 Å [icosahedron]"}, "lowest_mixture_of_other_formulas": [{"formula": "NbFe5", "space_group": "F-43m", "share_of_atoms": 0.435, "formation_energy_eV_per_atom": -0.019, "structure_is_from": "Alexandria"}, {"formula": "Nb6Zn7", "space_group": "R-3m", "share_of_atoms": 0.309, "formation_energy_eV_per_atom": -0.204, "structure_is_from": "the Materials Project"}, {"formula": "Nb6Fe7", "space_group": "R-3m", "share_of_atoms": 0.256, "formation_energy_eV_per_atom": -0.033, "structure_is_from": "the Materials Project"}], "energy_above_that_mixture_meV_per_atom": 31}, "structure": {"cell": {"a": 4.851, "c": 12.181}, "sites": [["Nb", "6c", 0, 0, 0.3747], ["Fe", "9d", 0.5, 0, 0.5], ["Zn", "3a", 0, 0, 0]], "relaxed_in": "r²SCAN", "before_relaxation": {"source": "a calculated one from the Alexandria database", "space_group": "R-3m", "cell": {"a": 4.831, "c": 12.18}, "sites": [["Nb", "6c", 0, 0, 0.378], ["Fe", "9d", 0.5, 0, 0.5], ["Zn", "3a", 0, 0, 0]]}}, "notes_on_the_results": {"notes": ["Another structure of this formula, one from our own calculations in space group P-3m1, lies 87 meV per atom above the crystal."]}, "run_times": {"relaxation_and_ground_state": ["The learned potential PET-OMat, first guess at the structure, which DFT may not use (6 atoms): 8 s on 4 vCPUs (Intel Xeon).", "r²SCAN single point, 3 runs (6 atoms, spin-polarised): from 20 s (5×5×5 k-mesh) to 42 s (8×8×8 k-mesh, light settings) on 4 vCPUs (Intel Xeon), summing to 98 s.", "r²SCAN relaxation, 4 runs (spin-polarised): from 7 s (6 atoms, 10×10×10 k-mesh, 4 steps) to 47 s (12 atoms, 256 k-points, 9 steps) on 16 vCPUs, summing to 73 s.", "r²SCAN single point, 7 runs: from 8 s (6 atoms, 8×8×8 k-mesh, light settings) to 43 s (6 atoms, 8×8×8 k-mesh, spin-polarised, light settings) on 4 vCPUs (Intel Xeon), summing to 2.7 min.", "r²SCAN single point, 8 runs (12 atoms, spin-polarised): from 7 s (500 k-points) to 17 s (256 k-points, light settings) on 16 vCPUs, summing to 86 s.", "r²SCAN single point with band energies (12 atoms, 500 k-points, bands at 154 k-points, spin-polarised): 14 s on 16 vCPUs (AMD EPYC).", "Together these used 64 vCPU-minutes."]}}